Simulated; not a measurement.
{"formula": "Cs3U2O6(PO4)", "space_group": "C2/c", "property": "spin–orbit splittings at the band edges", "method": {"name": "r²SCAN with spin–orbit coupling", "program": "dft", "known_error": "In our tests on 11 semiconductors with no atom heavier than tellurium, r²SCAN's split-off energies were typically 5% under the measured ones (in Carrier and Wei, arXiv:cond-mat/0403409), while its gaps are usually too narrow, and its spin splittings have had only one test against measurement (Sakano et al., arXiv:1205.3005)."}, "notes": ["The bands, and so the gap, were made self-consistent with spin–orbit coupling, with no atom moved.", "The crystal has an inversion, which with time reversal keeps every level twofold, so no band's spins are split.", "Coordinates of k are in the reciprocal axes of the conventional cell.", "The remaining notes are on the crystal's structure and ground state.", "Where empty 5f levels set the gap, that in r²SCAN can be far narrower than a hybrid functional's, and we haven't tested it against measurement.", "With spin–orbit coupling a gap in r²SCAN is usually too narrow, so it needn't be nearer the real one than the gap without."], "caution": "Some of these results are doubtful; see the notes after them.", "values": {"r²SCAN_gap_without_the_coupling_eV": 2.51, "r²SCAN_gap_with_the_coupling_eV": 2.03, "valence_top_at": "Γ", "conduction_bottom_at": "zone-boundary point k = (0.5, 0.5, −0.5)", "valence_spin_splitting_meV": 0, "valence_spin_splitting_coefficient_α_eV_Å": 0, "conduction_spin_splitting_meV": 0, "conduction_spin_splitting_coefficient_α_eV_Å": 0}, "structure": {"cell": {"a": 13.662, "b": 8.174, "c": 12.469, "beta": 114.49}, "sites": [["Cs", "4a", 0, 0, 0], ["Cs", "8f", 0.2027, 0.2117, 0.3179], ["U", "4b", 0, 0.5, 0], ["U", "4c", 0.25, 0.25, 0], ["P", "4e", 0, 0.737, 0.25], ["O", "8f", 0.0422, 0.3683, 0.676], ["O", "8f", 0.0695, 0.3331, 0.4577], ["O", "8f", 0.0936, 0.1546, 0.8334], ["O", "8f", 0.1477, 0.3606, 0.0708], ["O", "8f", 0.2427, 0.057, 0.0735]], "relaxed_in": "r²SCAN", "starting_structure": "a calculated one from the Materials Project"}, "ground_state": {"method": "r²SCAN", "program": "dft", "energy_above_hull_meV_per_atom": 0, "magnetic_order": "none"}, "notes_on_the_results": {"notes": ["Without the coupling, the valence edge at Γ has three levels within 142 meV. With it, the second pair of levels there lies 95 meV lower than the first, and the third 506 meV lower. The closest fit to one threefold level has a split-off energy of 444 meV. That doesn't count as a value, since without the coupling another level lies only 77 meV beyond them, and may be among those pairs.", "Without the coupling, the conduction edge at the zone-boundary point k = (0.5, 0.5, −0.5) has three levels within 62 meV. With it, the second pair of levels there lies 96 meV higher than the first, and the third 115 meV higher. The closest fit to one threefold level has a split-off energy of 88 meV. That doesn't count as a value, since they may be unrelated f levels of U."]}, "run_times": {"this_property": ["r²SCAN+SOC single point with band energies (32 atoms, 18 k-points, with a search for the band edges over many further k-points): 38 min on 16 vCPUs (AMD EPYC)."]}}